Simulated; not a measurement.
{"formula": "KH4F5", "space_group": "I4_1/a", "property": "electric field gradients and quadrupole couplings", "method": {"name": "r²SCAN", "program": "dft", "known_error": "In our tests on 74 crystals, 83 quadrupole couplings of various elements lay typically 10% from the measured ones, and within 25% four times in five, though small ones can be far off."}, "notes": ["The gradients are for atoms at rest. Vzz is the tensor's principal value of largest size. A coupling is the size of eQVzz/h, for the isotope's tabulated quadrupole moment Q (Stone, IAEA, INDC(NDS)-0833, 2021). A site's number counts its element's sites in the structure's order.", "Our tests had no ²H.", "The remaining notes are on the crystal's structure and ground state.", "The gap of a halide in r²SCAN is typically 25 to 35% too narrow, by our tests."], "caution": "The crystal's structure or ground state is in some doubt; see the notes after the results.", "structure": {"origin_choice": 2, "cell": {"a": 6.215, "c": 12.791}, "sites": [["K", "4a", 0, 0.25, 0.125], ["H", "16f", 0.1218, 0.0961, 0.6885], ["F", "4b", 0, 0.25, 0.625], ["F", "16f", 0.2045, 0.4927, 0.2714]], "relaxed_in": "r²SCAN", "starting_structure": "a measured one from the Crystallography Open Database"}, "values": {"sites": {"K": {"Vzz_1e21_V_per_m2": -0.26, "asymmetry": 0.0, "Vzz_axis": "along c", "isotope": "39K", "quadrupole_coupling_size_MHz": 0.378, "highest_NQR_line_MHz": 0.189}, "H": {"Vzz_1e21_V_per_m2": 2.86, "asymmetry": 0.01, "isotope": "2H", "quadrupole_coupling_size_MHz": 0.198, "highest_NQR_line_MHz": 0.149}, "F1": {"Vzz_1e21_V_per_m2": -0.52, "asymmetry": 0.0}, "F2": {"Vzz_1e21_V_per_m2": 19.5, "asymmetry": 0.03}}}, "ground_state": {"method": "r²SCAN", "program": "dft", "energy_above_hull_meV_per_atom": 0, "magnetic_order": "none"}, "notes_on_the_results": {"notes": ["The remaining notes are on the crystal's structure and ground state.", "Its volume ends 8% smaller than in the measured structure from which it began, which is beyond the usual error."]}, "run_times": {"this_property": ["r²SCAN single point with electric field gradients (20 atoms, 144 k-points): 10 s on 4 vCPUs (AMD EPYC)."]}}